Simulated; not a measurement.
{"material": "amorphous SiO₂/largely crystalline HfO₂ with an oxide layer of 75% Ba and 25% B", "family": "dipole layers between amorphous silica and largely crystalline hafnia", "design": {"dopant": "B", "codopant": "Ba", "share": 75}, "added_cations_1e14_per_cm2": {"B": 1.81, "Ba": 5.44}, "method": "Learned potentials made this structure. NEP89 quenched the two films, and PET-MAD relaxed them, and then, with every mass set to 25 u, melted the middle of the stack at 5000 K, held it at 3200 K for 4.5 ps, cooled it to 1400 K in 9 ps and then to 100 K, and relaxed it. r²SCAN at 500 eV (PAW, Γ point, dipole correction) then relaxed it for up to 12 steps, towards 0.12 eV/Å. Atoms tagged 0 stayed where the potentials put them, and those tagged 2 moved as one body. The undoped stacks' and crystalline oxides' values were calculated beforehand in the DFT code, with the same PAW files. A threshold shift is the vacuum step of a blank, which is the same stack with a layer of HfO₂, less this stack's.", "check_against_measurements": "This method missed its check: for six elements, differences between mean shifts were 0.32 V off, where 0.25 was allowed and predicting no change gives 0.44. That supports a large change's direction, and not its size. The other quantities are unchecked. No measured shift was compared for B. No measured shift was compared for Ba.", "limits": "There is no silicon channel, gate metal or fixed charge, and the layer was put at the interface by hand. The potentials have no explicit long-range electrostatics. PET-MAD's energies favour large dipoles more than r²SCAN's do, so it probably exaggerates differences between layers. The slab's free faces can set its gap. The melt's height is fixed by an assumed volume for each oxide, which the added thickness mostly repeats.", "note": "This is one small glass. Its step scatters from glass to glass by 0.6 to 1.2 V, depending on the layer, so only the mean of many is a prediction. A state's shares are as the DFT code divides it among the atoms, and another division would give other shares.", "zero_of_the_shifts": "The blank only adds HfO₂ to HfO₂, which should shift nothing, yet its vacuum step lies 0.26 ± 0.05 V from that of the stack with no layer, for an unknown cause. So the zero of these shifts is unsure by about that much, and those from the blank were mostly more negative than the measured ones.", "threshold_shift_of_all_cells_V": {"mean": -1.201, "standard_error": 0.093, "cells": 127, "mean_from_the_stack_with_no_layer": -0.94}, "r2SCAN": {"vacuum_step_hafnia_less_silica_eV": -0.069, "slab_gap_eV": 3.879, "highest_filled_state_shares": {"Si": 0.0, "O": 0.92, "Hf": 0.04, "B": 0.0, "Ba": 0.04}, "lowest_empty_state_shares": {"Si": 0.16, "O": 0.68, "Hf": 0.01, "B": 0.01, "Ba": 0.14}, "threshold_shift_V": -2.333, "largest_force_left_eV_per_angstrom": 0.038, "dopants": {"B": {"effective_coordination_number": 2.93, "oxygen_bond_angstrom": 1.38, "share_of_its_oxygens_on_Si": 0.5, "share_of_its_oxygens_on_Hf": 0.5}, "Ba": {"effective_coordination_number": 5.0, "oxygen_bond_angstrom": 2.707, "share_of_its_oxygens_on_Si": 0.67, "share_of_its_oxygens_on_Hf": 0.37}}, "Si_O_Si_bridges": 42, "oxygens_on_one_Si": 12, "O_O_bonds": 0}, "structure_from_the_learned_potentials": {"cell_angstrom": [10.5, 10.5, 29.0], "elements": "Si O O O O O Si Si Si O O Si O O O O Si O Si O O Si Si O O O Si O O Si O O Si Si O Si O Si O O Si Si Si O O O O O Si O O O O O O O O O Si O O O Si O Si O Si O O O Si O Hf Hf Hf O O O O O O O O O O O O Hf Hf Hf O O Hf Hf Hf O Hf Hf O Hf Hf O O O O O Hf O O O Hf Hf O Hf O O O Hf O Hf O O O O O O O O Hf O O O O O O Hf Hf Hf O Hf O O O O B O O Ba Ba Ba O O B O Ba O Ba Ba O O O", "tags": "11100010111010010101100000010100011110001100100101010010101101101001010122221122211221111112112221212121112211112111221221111222221221212221112211111111111111111", "positions_angstrom": [[1.509, 5.967, 13.206], [8.899, 5.24, 9.729], [4.258, 9.206, 12.655], [1.648, 9.165, 5.436], [3.771, 7.743, 5.058], [7.476, 1.032, 5.699], [7.314, 4.314, 13.653], [8.667, 5.42, 8.112], [8.082, 5.47, 11.106], [7.295, 2.971, 14.466], [6.452, 5.521, 10.767], [5.131, 8.196, 5.845], [2.556, 0.942, 16.227], [7.151, 5.95, 7.992], [3.136, 3.356, 7.001], [8.812, 8.618, 13.873], [9.757, 3.975, 6.09], [8.209, 4.328, 12.248], [4.71, 3.02, 6.973], [3.916, 4.948, 11.053], [1.965, 4.263, 9.239], [0.182, 9.459, 6.052], [2.316, 7.725, 5.754], [6.136, 0.165, 7.721], [9.752, 8.157, 5.715], [8.655, 4.036, 7.278], [6.038, 0.501, 6.162], [0.132, 6.878, 13.2], [9.465, 2.635, 5.284], [2.427, 4.203, 10.843], [4.958, 1.707, 6.035], [1.26, 6.576, 5.335], [10.224, 6.617, 5.9], [6.93, 0.352, 9.114], [2.666, 7.168, 13.369], [5.37, 4.559, 11.55], [9.945, 8.864, 11.455], [5.891, 5.716, 7.003], [1.317, 1.88, 8.303], [0.708, 3.971, 6.807], [5.846, 2.217, 9.824], [3.775, 7.878, 16.594], [0.189, 0.71, 8.462], [9.818, 6.382, 7.471], [7.987, 9.782, 9.712], [0.458, 9.828, 7.628], [9.933, 0.17, 5.336], [7.381, 1.912, 9.339], [9.016, 1.282, 6.052], [5.731, 4.712, 13.143], [6.062, 6.858, 5.829], [10.432, 0.404, 10.019], [9.345, 1.273, 7.673], [4.539, 5.926, 7.895], [3.703, 7.772, 9.688], [2.402, 7.455, 7.364], [1.61, 4.909, 14.394], [9.585, 5.311, 5.162], [3.476, 8.5, 13.841], [2.512, 2.683, 11.302], [4.741, 8.423, 7.416], [8.345, 6.925, 11.766], [9.182, 10.204, 10.897], [5.104, 2.772, 8.518], [9.43, 7.826, 12.65], [5.697, 9.625, 5.339], [1.774, 3.389, 7.872], [1.514, 5.231, 11.733], [5.662, 4.224, 6.404], [2.879, 6.538, 16.602], [3.788, 7.325, 8.171], [5.546, 0.58, 10.102], [4.327, 4.521, 23.502], [7.827, 9.773, 23.52], [6.077, 1.856, 22.405], [7.827, 0.741, 22.128], [2.675, 7.363, 20.127], [7.642, 10.201, 18.21], [6.078, 8.479, 23.889], [4.328, 3.268, 21.917], [7.831, 8.523, 21.935], [9.624, 4.661, 20.099], [0.703, 7.441, 18.304], [6.075, 5.668, 23.935], [6.074, 0.422, 23.941], [9.522, 9.918, 19.911], [6.069, 2.157, 20.312], [2.361, 6.063, 18.584], [4.356, 8.878, 19.802], [6.198, 6.128, 18.563], [2.496, 4.592, 19.981], [4.327, 0.74, 22.12], [9.492, 6.133, 18.651], [0.76, 3.44, 19.774], [4.326, 9.775, 23.517], [0.826, 0.742, 22.121], [0.827, 4.522, 23.508], [7.862, 3.508, 19.836], [4.329, 8.52, 21.934], [6.08, 0.955, 18.722], [7.825, 4.52, 23.506], [0.722, 4.904, 18.13], [2.577, 0.425, 23.938], [6.066, 4.654, 20.034], [5.975, 7.405, 20.221], [2.569, 2.08, 20.145], [2.578, 7.111, 22.414], [9.573, 3.229, 23.881], [9.576, 2.12, 20.223], [0.748, 2.232, 18.153], [4.325, 3.603, 19.766], [0.765, 8.841, 19.797], [9.58, 8.481, 23.891], [7.794, 8.853, 19.824], [7.858, 4.916, 18.398], [2.741, 9.15, 16.71], [7.828, 5.996, 22.122], [9.576, 1.859, 22.409], [8.515, 0.576, 11.999], [9.578, 7.112, 22.416], [2.579, 5.669, 23.935], [6.061, 9.972, 20.184], [2.461, 9.712, 14.454], [9.586, 7.397, 20.31], [2.552, 9.886, 19.972], [2.578, 3.229, 23.873], [0.822, 3.269, 21.924], [9.578, 0.424, 23.942], [2.577, 1.858, 22.404], [7.826, 3.269, 21.92], [7.922, 5.532, 14.528], [9.577, 5.669, 23.935], [0.828, 5.994, 22.121], [0.788, 10.193, 18.216], [0.827, 8.519, 21.934], [9.475, 0.86, 18.287], [0.827, 9.776, 23.516], [6.078, 7.111, 22.414], [6.076, 3.227, 23.874], [2.503, 0.852, 18.446], [4.498, 2.416, 18.156], [7.852, 7.458, 18.412], [4.328, 5.994, 22.117], [2.577, 8.481, 23.888], [7.82, 5.899, 15.886], [5.669, 3.014, 11.178], [4.704, 7.813, 17.936], [10.364, 3.639, 15.876], [5.731, 8.172, 10.918], [4.345, 4.375, 15.767], [4.375, 10.403, 18.36], [6.556, 5.927, 16.436], [2.624, 10.203, 15.776], [4.455, 8.084, 15.116], [10.42, 8.583, 15.987], [4.298, 5.174, 18.297], [7.722, 0.457, 14.393], [2.612, 0.289, 11.224], [7.777, 2.213, 18.279], [9.484, 0.71, 16.305], [9.059, 6.131, 16.47]]}, "structure_after_r2SCAN": {"cell_angstrom": [10.5, 10.5, 29.0], "elements": "Si O O O O O Si Si Si O O Si O O O O Si O Si O O Si Si O O O Si O O Si O O Si Si O Si O Si O O Si Si Si O O O O O Si O O O O O O O O O Si O O O Si O Si O Si O O O Si O Hf Hf Hf O O O O O O O O O O O O Hf Hf Hf O O Hf Hf Hf O Hf Hf O Hf Hf O O O O O Hf O O O Hf Hf O Hf O O O Hf O Hf O O O O O O O O Hf O O O O O O Hf Hf Hf O Hf O O O O B O O Ba Ba Ba O O B O Ba O Ba Ba O O O", "tags": "11100010111010010101100000010100011110001100100101010010101101101001010122221122211221111112112221212121112211112111221221111222221221212221112211111111111111111", "positions_angstrom": [[1.357, 6.026, 13.062], [8.879, 5.159, 9.702], [4.215, 9.202, 12.431], [1.648, 9.165, 5.436], [3.771, 7.743, 5.058], [7.476, 1.032, 5.699], [7.139, 4.243, 13.535], [8.667, 5.42, 8.112], [7.976, 5.362, 11.024], [7.13, 2.908, 14.348], [6.358, 5.403, 10.634], [5.131, 8.196, 5.845], [2.262, 1.058, 15.853], [7.151, 5.95, 7.992], [3.136, 3.356, 7.001], [8.492, 8.563, 13.676], [9.757, 3.975, 6.09], [8.066, 4.209, 12.146], [4.71, 3.02, 6.973], [3.79, 4.995, 11.003], [1.919, 4.301, 9.19], [0.182, 9.459, 6.052], [2.316, 7.725, 5.754], [6.136, 0.165, 7.721], [9.752, 8.157, 5.715], [8.655, 4.036, 7.278], [6.038, 0.501, 6.162], [-0.053, 6.881, 13.162], [9.465, 2.635, 5.284], [2.299, 4.272, 10.803], [4.958, 1.707, 6.035], [1.26, 6.576, 5.335], [10.224, 6.617, 5.9], [6.926, 0.356, 9.11], [2.478, 7.258, 13.134], [5.229, 4.536, 11.458], [9.838, 8.804, 11.378], [5.891, 5.716, 7.003], [1.317, 1.88, 8.303], [0.708, 3.971, 6.807], [5.804, 2.185, 9.83], [3.444, 7.968, 16.298], [0.189, 0.71, 8.462], [9.818, 6.382, 7.471], [7.991, 9.767, 9.629], [0.458, 9.828, 7.628], [9.933, 0.17, 5.336], [7.355, 1.919, 9.369], [9.016, 1.282, 6.052], [5.579, 4.692, 13.04], [6.062, 6.858, 5.829], [10.409, 0.392, 10.011], [9.345, 1.273, 7.673], [4.539, 5.926, 7.895], [3.699, 7.759, 9.681], [2.402, 7.455, 7.364], [1.533, 4.922, 14.195], [9.585, 5.311, 5.162], [3.335, 8.56, 13.58], [2.368, 2.776, 11.316], [4.741, 8.423, 7.416], [8.224, 6.836, 11.633], [9.138, 10.181, 10.859], [5.104, 2.772, 8.518], [9.245, 7.776, 12.537], [5.697, 9.625, 5.339], [1.774, 3.389, 7.872], [1.338, 5.338, 11.572], [5.662, 4.224, 6.404], [2.505, 6.668, 16.283], [3.788, 7.325, 8.171], [5.536, 0.548, 10.084], [3.95, 4.624, 23.146], [7.45, 9.877, 23.164], [5.699, 1.96, 22.05], [7.45, 0.845, 21.772], [2.303, 7.477, 19.787], [7.265, 10.289, 17.828], [5.701, 8.582, 23.534], [3.951, 3.371, 21.562], [7.453, 8.626, 21.579], [9.262, 4.749, 19.766], [0.351, 7.529, 17.99], [5.697, 5.771, 23.579], [5.696, 0.526, 23.586], [9.149, 10.016, 19.549], [5.686, 2.264, 19.944], [2.002, 6.155, 18.272], [3.993, 8.993, 19.477], [5.844, 6.226, 18.228], [2.132, 4.696, 19.663], [3.95, 0.844, 21.764], [9.137, 6.225, 18.336], [0.403, 3.537, 19.426], [3.949, 9.878, 23.161], [0.449, 0.845, 21.765], [0.449, 4.626, 23.152], [7.496, 3.6, 19.483], [3.952, 8.624, 21.578], [5.708, 1.056, 18.36], [7.448, 4.624, 23.15], [0.375, 4.983, 17.796], [2.199, 0.528, 23.582], [5.707, 4.759, 19.684], [5.606, 7.515, 19.879], [2.21, 2.182, 19.774], [2.201, 7.214, 22.059], [9.196, 3.332, 23.525], [9.214, 2.208, 19.851], [0.396, 2.315, 17.794], [3.965, 3.703, 19.419], [0.404, 8.936, 19.466], [9.202, 8.584, 23.535], [7.414, 8.952, 19.479], [7.507, 5.006, 18.052], [2.422, 9.256, 16.315], [7.45, 6.1, 21.766], [9.199, 1.963, 22.054], [8.43, 0.551, 11.93], [9.201, 7.215, 22.06], [2.201, 5.773, 23.579], [5.695, 10.092, 19.827], [2.349, 9.862, 14.054], [9.215, 7.511, 19.965], [2.185, 9.998, 19.628], [2.201, 3.332, 23.517], [0.445, 3.372, 21.568], [9.201, 0.527, 23.586], [2.2, 1.961, 22.048], [7.449, 3.372, 21.564], [7.763, 5.486, 14.334], [9.199, 5.772, 23.58], [0.451, 6.097, 21.766], [0.434, 10.268, 17.866], [0.45, 8.623, 21.578], [9.106, 0.941, 17.971], [0.45, 9.879, 23.16], [5.7, 7.215, 22.058], [5.698, 3.33, 23.519], [2.134, 0.94, 18.103], [4.148, 2.537, 17.774], [7.479, 7.549, 18.094], [3.951, 6.097, 21.761], [2.2, 8.585, 23.532], [7.546, 6.0, 15.634], [5.47, 2.956, 11.164], [4.351, 7.91, 17.635], [10.032, 3.609, 15.569], [5.774, 8.139, 10.856], [3.926, 4.365, 15.505], [4.005, 10.5, 17.998], [6.26, 6.045, 16.102], [2.375, 10.325, 15.402], [4.244, 8.159, 14.885], [10.19, 8.633, 15.724], [3.926, 5.273, 17.961], [7.395, 0.381, 14.31], [2.548, 0.367, 11.249], [7.415, 2.304, 17.921], [9.195, 0.803, 15.979], [8.763, 6.312, 16.213]]}, "run_times": ["melt and quench of 2 cells with the learned potential PET-MAD, 64 runs (161 atoms): 2,412 to 5,776 s each on 4 vCPUs (AMD EPYC, Intel Xeon).", "r²SCAN relaxation, 127 runs (161 atoms): 145 to 1,361 s each on 16 vCPUs (AMD EPYC, Intel Xeon).", "HSE06 single point, 4 runs (161 atoms): 415 to 1,049 s each on 16 vCPUs (AMD EPYC, Intel Xeon)."]}